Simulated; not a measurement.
{"formula": "Cs3Rb3BaI8", "space_group": "R-3m", "property": "relaxed structure and formation energy", "method": {"name": "r²SCAN+rVV10", "program": "our DFT code"}, "notes": ["A learned potential took the relaxation's first steps, and DFT finished it. No distortion of lower symmetry was looked for, except any that an order of spins or orbitals brings, so the crystal may be unstable against one.", "The values with spin–orbit coupling rest on a further run, with no atom moved. All the others leave it out. In our tests on six compounds, our DFT code and VASP differed by 0.01 eV per atom on average in the coupling's effect on the formation energy.", "The hull is built from a list of measured and predicted phases of these elements, in the same method. Most of those were relaxed by a learned potential and then loosely by DFT, which in a few left the potential's cell as it was.", "A label such as I1 counts that element's sites, in the structure's order.", "The formation energy is relative to bcc Cs, bcc Rb, bcc Ba and solid I₂.", "Our list of phases has no other structure of this formula, so none was compared.", "The gap of a halide in r²SCAN+rVV10 is typically 25 to 35% too narrow, by our tests.", "With spin–orbit coupling a gap in r²SCAN+rVV10 is usually too narrow, so it needn't be nearer the real one than the gap without."], "values": {"formation_energy_eV_per_atom": -1.784, "energy_above_hull_meV_per_atom": 45, "cohesive_energy_eV_per_atom": 3.03, "band_gap_eV": 4.54, "gap_is_direct": true, "least_direct_gap_eV": 4.54, "density_g_per_cm3": 3.6, "volume_Å3_per_atom": 55.56, "magnetic_order": "none", "formation_energy_with_spin_orbit_eV_per_atom": -1.77, "band_gap_with_spin_orbit_eV": 4.23, "least_direct_gap_with_spin_orbit_eV": 4.23, "dimensions_of_bonding": 3, "is_polar": false, "nearest_neighbours_Å": {"Ba–I": 3.45, "Rb–I": 3.66, "Cs–I": 3.82}, "neighbours": {"Cs": "6 I (2 at 3.82 and 4 at 3.83 Å) [CsI₆ octahedron, angles 80 to 100°]", "Rb": "6 I (2 at 3.66 and 4 at 3.67 Å) [RbI₆ octahedron, angles 82 to 98°]", "Ba": "6 I at 3.45 Å [BaI₆ octahedron]", "I1": "3 Rb at 3.66 Å and 3 Cs at 3.82 Å", "I2": "1 Ba at 3.45 Å, 2 Rb at 3.67 Å and 2 Cs at 3.83 Å"}, "lowest_mixture_of_other_formulas": [{"formula": "RbI", "space_group": "Fm-3m", "share_of_atoms": 0.4, "formation_energy_eV_per_atom": -1.71, "structure_is_from": "the Materials Project"}, {"formula": "CsI", "space_group": "Pm-3m", "share_of_atoms": 0.333, "formation_energy_eV_per_atom": -1.802, "structure_is_from": "the Materials Project"}, {"formula": "CsBa2I5", "space_group": "P2_1/c", "share_of_atoms": 0.267, "formation_energy_eV_per_atom": -2.039, "structure_is_by_analogy": true}], "energy_above_that_mixture_meV_per_atom": 45}, "structure": {"cell": {"a": 10.426, "c": 26.557}, "sites": [["Cs", "9d", 0.5, 0, 0.5], ["Rb", "9e", 0.5, 0, 0], ["Ba", "3a", 0, 0, 0], ["I", "6c", 0, 0, 0.2551], ["I", "18h", 0.157, 0.843, 0.0738]], "relaxed_in": "r²SCAN+rVV10", "before_relaxation": {"source": "a calculated one from the Alexandria database", "space_group": "R-3m", "cell": {"a": 10.696, "c": 26.979}, "sites": [["Cs", "9d", 0.5, 0, 0.5], ["Rb", "9e", 0.5, 0, 0], ["Ba", "3a", 0, 0, 0], ["I", "6c", 0, 0, 0.2546], ["I", "18h", 0.1547, 0.8453, 0.0732]]}}, "notes_on_the_results": {"notes": ["No moments survive from a start with parallel spins.", "The band gap is direct, at Γ."], "on_the_method": {"known_error": "On compounds with a large volume per atom in our tests, it missed measured formation enthalpies by 0.06 eV per atom and volumes by 1.7% on average. Its competing phases and elements may have used any of our builds. Put on one zero, their energies agreed within 0.13 meV per atom in nine of ten, but about one magnetic run in fifty ended in another state."}}, "run_times": {"relaxation_and_ground_state": ["The learned potential PET-MAD, first guess at the structure, which DFT may not use (15 atoms): 12 s on 4 vCPUs (AMD EPYC).", "Our DFT code, r²SCAN+rVV10 single point, 2 runs (15 atoms): 17 s (2×2×2 k-mesh) and 36 s (16 k-points, spin-polarised) on 4 vCPUs (Intel Xeon).", "Our DFT code, r²SCAN+rVV10 relaxation, 2 runs (15 atoms): 13 s (16 k-points, 6 steps) and 16 s (4×4×4 k-mesh, 2 steps) on 16 vCPUs (Intel Xeon).", "Our DFT code, r²SCAN+rVV10 single point with band energies (15 atoms, 16 k-points, bands at 13 k-points): 10 s on 16 vCPUs (Intel Xeon).", "Our DFT code, r²SCAN+rVV10 single point with band energies (15 atoms, 16 k-points, bands at 3 k-points): 16 s on 4 vCPUs (Intel Xeon).", "Our DFT code, r²SCAN+rVV10+SOC single point with band energies, 2 runs (15 atoms, 2×2×2 k-mesh): 14 s (with a search for the band edges over many further k-points) and 23 s (bands at 6 k-points) on 16 vCPUs (Intel Xeon).", "Together these used 26 vCPU-minutes."]}}